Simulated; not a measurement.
{"material": "β-AlGaO₃/β-AlIn₀.₅Ga₀.₅O₃ on β-Al₁.₂₅In₀.₂₅Ga₀.₅O₃(−201)", "family": "junctions of β-Ga₂O₃'s alloys", "design": {"substrate": "beta-Al1.25In0.25Ga0.5O3", "face": "-201", "first": "beta-AlGaO3", "second": "beta-AlIn0.5Ga0.5O3"}, "junction": "β-AlGaO₃/β-AlIn₀.₅Ga₀.₅O₃ on β-Al₁.₂₅In₀.₂₅Ga₀.₅O₃(−201)", "structure": "β-gallia", "substrate": "β-Al₁.₂₅In₀.₂₅Ga₀.₅O₃", "face": "(−201)", "method": {"program": "dft", "version": "0.2.0 for most permittivities and relaxations of superlattices", "settings": "PAW at 520 eV. Each layer is relaxed in r²SCAN as a strained bulk crystal. Its band edges are those of a dielectric-dependent hybrid, which is PBE0 with its share of exact exchange set once to the inverse of the layer's electronic permittivity in r²SCAN. r²SCAN adds the shifts from a finer k-mesh and from spin–orbit coupling. The potentials at the atoms of an r²SCAN superlattice line up the two layers, whose middles are held while the interfaces relax, and the barriers are the mean of its two interfaces'."}, "check_against_measurements": {"summary": "The barrier for electrons was compared with 10 measured junctions of β-(Al,Ga)₂O₃ on β-Ga₂O₃ (Bhuiyan et al., 2020, 2021 and 2023; Wakabayashi et al., 2018), each a valence offset from photoemission plus measured gaps, with up to 52% Al, which was rounded to eighths. Its mean error was 0.07 eV in a value and 0.12 eV in a change between two junctions, but nine of the ten come from one laboratory and are uncertain by 0.15 to 0.2 eV, and four are on (100), which isn't offered here since its calculated value depends by up to 0.2 eV on where the alloy's cell is cut. The barrier for holes, on which the type of alignment rests, failed its check, and the face's effect, alloys with In or more Al, other substrates and the gaps are unchecked.", "properties": {"barrier for electrons": {"bar": "met", "least_change_taken_as_resolved": "0.2 eV"}}, "failed": {"barrier for holes": "an error in a change of 0.133 eV, against a bar of 0.06 and 0.125 for predicting no change"}}, "warnings": "An alloy is one small ordered cell, the interfaces are undoped, and the atoms don't vibrate. Whether a layer could be grown, or would relax its strain, separate or take another structure, is untested.", "definitions": "The barrier for electrons is the second layer's conduction edge less the first's, and that for holes is the first's valence edge less the second's. Of the four methods, the last is the result, and the only one that the check against measurements speaks of. The substrate only sets the lattice in the plane. Strain is positive under tension, against a lattice that in an alloy is interpolated linearly between calculated ones.", "barriers_from_the_first_layer_into_the_second_eV": {"r²SCAN": {"electrons": -0.516, "holes": -0.439}, "HSE06": {"electrons": -0.56, "holes": -0.448}, "dielectric-dependent hybrid": {"electrons": -0.609, "holes": -0.497}, "that hybrid with spin–orbit coupling": {"electrons": -0.609, "holes": -0.496}}, "calculated_alignment": "straddling (type I)", "layers": [{"material": "β-AlGaO₃", "is_an_ordered_model_of_an_alloy": true, "strains_along_the_cell_vectors_in_the_plane_percent": [1.31, 1.04], "principal_strains_in_the_plane_percent": [1.04, 1.31], "strain_along_the_growth_percent": -0.92, "mean_bonds_A": {"Al–O": 1.944, "Ga–O in tetrahedra": 1.849}, "electronic_permittivity_r2scan": 3.36, "share_of_exact_exchange": 0.298, "orbitals_of_the_edges_r2scan": {"valence": {"O 2p": 0.983, "Ga 3d": 0.01}, "conduction": {"O 2s": 0.308, "O 2p": 0.056, "Al 3s": 0.207, "Ga 4s": 0.424}}, "gap_eV": {"r²SCAN": 3.845, "HSE06": 4.971, "dielectric-dependent hybrid": 6.209, "that hybrid with spin–orbit coupling": 6.209}, "structure_before_relaxing_A": {"symbols": ["O", "O", "O", "O", "O", "O", "O", "O", "O", "O", "O", "O", "Al", "Al", "Al", "Al", "Ga", "Ga", "Ga", "Ga"], "cell": [[14.651088, 0.0, 0.0], [0.0, 3.005, 0.0], [3.347444, 0.0, 4.581492]], "positions": [[3.261034, 0.0, 0.994184], [10.586578, 1.5025, 0.994184], [12.970096, 0.0, 1.007928], [5.644552, 1.5025, 1.007928], [8.154012, 0.0, 1.214095], [15.479557, 1.5025, 1.214095], [9.84452, 0.0, 3.367396], [2.518975, 1.5025, 3.367396], [5.028436, 0.0, 3.573563], [12.35398, 1.5025, 3.573563], [14.737498, 0.0, 3.587308], [7.411954, 1.5025, 3.587308], [5.001455, 0.0, 0.027489], [12.326999, 1.5025, 0.027489], [12.997077, 0.0, 4.554003], [5.671533, 1.5025, 4.554003], [14.621256, 0.0, 1.763874], [7.295712, 1.5025, 1.763874], [3.377276, 0.0, 2.817617], [10.70282, 1.5025, 2.817617]]}, "structure_after_relaxing_A": {"symbols": ["O", "O", "O", "O", "O", "O", "O", "O", "O", "O", "O", "O", "Al", "Al", "Al", "Al", "Ga", "Ga", "Ga", "Ga"], "cell": [[14.651088, 0.0, 0.0], [0.0, 3.005, 0.0], [3.422458, 0.0, 4.571079]], "positions": [[3.299264, -0.0, 0.970931], [10.624809, 1.5025, 0.970931], [12.974863, -0.0, 0.959583], [5.649319, 1.5025, 0.959583], [8.222971, -0.0, 1.168862], [15.548516, 1.5025, 1.168862], [9.850575, -0.0, 3.402217], [2.525031, 1.5025, 3.402217], [5.098683, -0.0, 3.611496], [12.424227, 1.5025, 3.611496], [14.774282, -0.0, 3.600148], [7.448738, 1.5025, 3.600148], [4.980067, -0.0, 0.013664], [12.305611, 1.5025, 0.013664], [13.093479, 0.0, 4.557415], [5.767935, 1.5025, 4.557415], [14.643798, -0.0, 1.731156], [7.318254, 1.5025, 1.731156], [3.429748, 0.0, 2.839923], [10.755292, 1.5025, 2.839923]]}}, {"material": "β-AlIn₀.₅Ga₀.₅O₃", "is_an_ordered_model_of_an_alloy": true, "strains_along_the_cell_vectors_in_the_plane_percent": [-2.19, -2.05], "principal_strains_in_the_plane_percent": [-2.19, -2.05], "strain_along_the_growth_percent": 2.18, "mean_bonds_A": {"In–O": 2.122, "Al–O": 1.96, "Al–O in tetrahedra": 1.785, "Ga–O in tetrahedra": 1.825}, "electronic_permittivity_r2scan": 3.44, "share_of_exact_exchange": 0.291, "orbitals_of_the_edges_r2scan": {"valence": {"O 2s": 0.005, "O 2p": 0.97, "Al 3p": 0.017}, "conduction": {"O 2s": 0.263, "O 2p": 0.142, "In 5s": 0.232, "In 5p": 0.027, "Al 3s": 0.099, "Al 3p": 0.01, "Ga 4s": 0.225}}, "gap_eV": {"r²SCAN": 2.89, "HSE06": 3.964, "dielectric-dependent hybrid": 5.103, "that hybrid with spin–orbit coupling": 5.104}, "structure_before_relaxing_A": {"symbols": ["O", "O", "O", "O", "O", "O", "O", "O", "O", "O", "O", "O", "In", "Al", "In", "Al", "Al", "Ga", "Al", "Ga"], "cell": [[14.651088, 0.0, 0.0], [0.0, 3.005, 0.0], [3.485892, 0.0, 4.753186]], "positions": [[3.291077, 0.0, 1.031441], [10.616621, 1.5025, 1.031441], [13.000555, 0.0, 1.045701], [5.675011, 1.5025, 1.045701], [8.190701, 0.0, 1.259594], [15.516245, 1.5025, 1.259594], [9.946279, 0.0, 3.493592], [2.620735, 1.5025, 3.493592], [5.136425, 0.0, 3.707485], [12.46197, 1.5025, 3.707485], [14.845904, 0.0, 3.721744], [7.520359, 1.5025, 3.721744], [5.002285, 0.0, 0.028519], [12.32783, 1.5025, 0.028519], [13.134695, 0.0, 4.724667], [5.809151, 1.5025, 4.724667], [14.674559, 0.0, 1.829977], [7.349015, 1.5025, 1.829977], [3.462422, 0.0, 2.923209], [10.787966, 1.5025, 2.923209]]}, "structure_after_relaxing_A": {"symbols": ["O", "O", "O", "O", "O", "O", "O", "O", "O", "O", "O", "O", "In", "Al", "In", "Al", "Al", "Ga", "Al", "Ga"], "cell": [[14.651088, 0.0, 0.0], [0.0, 3.005, 0.0], [3.402207, 0.0, 4.794566]], "positions": [[3.069657, 0.0, 1.15883], [10.835928, 1.5025, 0.979843], [13.143905, -0.0, 0.890038], [5.584255, 1.5025, 1.32431], [8.102603, 0.0, 1.352019], [15.417623, 1.5025, 1.309118], [9.950692, -0.0, 3.442547], [2.635672, 1.5025, 3.485447], [4.90939, 0.0, 3.904527], [12.46904, 1.5025, 3.470256], [14.983638, -0.0, 3.635736], [7.217368, 1.5025, 3.814723], [4.940097, 0.0, 0.058995], [12.517245, 1.5025, -0.083374], [13.113198, -0.0, 4.73557], [5.53605, 1.5025, 4.877939], [14.663815, 0.0, 1.833934], [7.252445, 1.5025, 1.981424], [3.389481, -0.0, 2.960632], [10.800851, 1.5025, 2.813142]]}}], "superlattice": {"thicknesses_A": {"β-AlGaO₃": 13.7, "β-AlIn₀.₅Ga₀.₅O₃": 14.4}, "atoms_held": [1, 4, 7, 10, 13, 16, 19, 22, 25, 28, 31, 34, 37, 40, 43, 46, 49, 52, 55, 58, 61, 64, 67, 70, 73, 76, 79, 82, 85, 88, 91, 94, 97, 100, 103, 106, 109, 112, 115, 118], "structure_before_relaxing_A": {"symbols": ["O", "O", "O", "O", "O", "O", "O", "O", "O", "O", "O", "O", "O", "O", "O", "O", "O", "O", "O", "O", "O", "O", "O", "O", "O", "O", "O", "O", "O", "O", "O", "O", "O", "O", "O", "O", "Al", "Al", "Al", "Al", "Al", "Al", "Al", "Al", "Al", "Al", "Al", "Al", "Ga", "Ga", "Ga", "Ga", "Ga", "Ga", "Ga", "Ga", "Ga", "Ga", "Ga", "Ga", "O", "O", "O", "O", "O", "O", "O", "O", "O", "O", "O", "O", "O", "O", "O", "O", "O", "O", "O", "O", "O", "O", "O", "O", "O", "O", "O", "O", "O", "O", "O", "O", "O", "O", "O", "O", "In", "In", "In", "Al", "Al", "Al", "In", "In", "In", "Al", "Al", "Al", "Al", "Al", "Al", "Ga", "Ga", "Ga", "Al", "Al", "Al", "Ga", "Ga", "Ga"], "cell": [[14.651088, 0.0, 0.0], [0.0, 3.005, 0.0], [5.822907, 0.0, 28.096935]], "positions": [[3.299264, 0.0, 0.970931], [6.721722, 0.0, 5.54201], [10.14418, 0.0, 10.113089], [10.624809, 1.5025, 0.970931], [14.047267, 1.5025, 5.54201], [2.818637, 1.5025, 10.113089], [12.974863, 0.0, 0.959583], [1.746233, 0.0, 5.530662], [5.168691, 0.0, 10.101741], [5.649319, 1.5025, 0.959583], [9.071777, 1.5025, 5.530662], [12.494235, 1.5025, 10.101741], [8.222971, 0.0, 1.168862], [11.645429, 0.0, 5.739941], [15.067887, 0.0, 10.31102], [0.897428, 1.5025, 1.168862], [4.319886, 1.5025, 5.739941], [7.742344, 1.5025, 10.31102], [9.850575, 0.0, 3.402217], [13.273033, 0.0, 7.973296], [16.695491, 0.0, 12.544375], [2.525031, 1.5025, 3.402217], [5.947489, 1.5025, 7.973296], [9.369947, 1.5025, 12.544375], [5.098683, 0.0, 3.611496], [8.521141, 0.0, 8.182575], [11.943599, 0.0, 12.753654], [12.424227, 1.5025, 3.611496], [15.846685, 1.5025, 8.182575], [4.618055, 1.5025, 12.753654], [14.774282, 0.0, 3.600148], [3.545652, 0.0, 8.171227], [6.96811, 0.0, 12.742306], [7.448738, 1.5025, 3.600148], [10.871196, 1.5025, 8.171227], [14.293654, 1.5025, 12.742306], [4.980067, 0.0, 0.013664], [8.402525, 0.0, 4.584743], [11.824983, 0.0, 9.155822], [12.305611, 1.5025, 0.013664], [1.076981, 1.5025, 4.584743], [4.499439, 1.5025, 9.155822], [13.093479, 0.0, 4.557415], [16.515937, 0.0, 9.128494], [5.287307, 0.0, 13.699573], [5.767935, 1.5025, 4.557415], [9.190393, 1.5025, 9.128494], [12.612851, 1.5025, 13.699573], [14.643798, 0.0, 1.731156], [3.415168, 0.0, 6.302235], [6.837626, 0.0, 10.873314], [7.318254, 1.5025, 1.731156], [10.740712, 1.5025, 6.302235], [14.16317, 1.5025, 10.873314], [3.429748, 0.0, 2.839923], [6.852206, 0.0, 7.411002], [10.274664, 0.0, 11.982081], [10.755292, 1.5025, 2.839923], [14.17775, 1.5025, 7.411002], [2.94912, 1.5025, 11.982081], [13.337031, 0.0, 14.872067], [16.739238, 0.0, 19.666633], [5.490357, 0.0, 24.461199], [6.452214, 1.5025, 14.69308], [9.854421, 1.5025, 19.487646], [13.256628, 1.5025, 24.282212], [8.760191, 0.0, 14.603275], [12.162398, 0.0, 19.397841], [15.564605, 0.0, 24.192407], [15.851629, 1.5025, 15.037547], [4.602748, 1.5025, 19.832113], [8.004955, 1.5025, 24.626679], [3.718889, 0.0, 15.065256], [7.121096, 0.0, 19.859822], [10.523303, 0.0, 24.654388], [11.033909, 1.5025, 15.022355], [14.436116, 1.5025, 19.816921], [17.838323, 1.5025, 24.611487], [5.566978, 0.0, 17.155784], [8.969185, 0.0, 21.95035], [12.371392, 0.0, 26.744916], [12.903046, 1.5025, 17.198684], [16.305253, 1.5025, 21.99325], [19.70746, 1.5025, 26.787816], [15.176764, 0.0, 17.617764], [18.578971, 0.0, 22.41233], [7.33009, 0.0, 27.206896], [8.085326, 1.5025, 17.183493], [11.487533, 1.5025, 21.978059], [14.88974, 1.5025, 26.772625], [10.599924, 0.0, 17.348973], [14.002131, 0.0, 22.143539], [17.404338, 0.0, 26.938105], [17.484742, 1.5025, 17.52796], [6.235861, 1.5025, 22.322526], [9.638068, 1.5025, 27.117092], [15.207471, 0.0, 13.772232], [3.95859, 0.0, 18.566798], [7.360797, 0.0, 23.361364], [8.133531, 1.5025, 13.629863], [11.535738, 1.5025, 18.424429], [14.937945, 1.5025, 23.218995], [8.729484, 0.0, 18.448807], [12.131691, 0.0, 23.243373], [15.533898, 0.0, 28.037939], [15.803424, 1.5025, 18.591176], [19.205631, 1.5025, 23.385742], [2.133843, 1.5025, 0.083373], [10.280101, 0.0, 15.547171], [13.682308, 0.0, 20.341737], [17.084515, 0.0, 25.136303], [17.519819, 1.5025, 15.694661], [6.270938, 1.5025, 20.489227], [9.673145, 1.5025, 25.283793], [13.656855, 0.0, 16.673869], [17.059062, 0.0, 21.468435], [5.810181, 0.0, 26.263001], [6.417137, 1.5025, 16.526379], [9.819344, 1.5025, 21.320945], [13.221551, 1.5025, 26.115511]]}, "structure_after_relaxing_A": {"symbols": ["O", "O", "O", "O", "O", "O", "O", "O", "O", "O", "O", "O", "O", "O", "O", "O", "O", "O", "O", "O", "O", "O", "O", "O", "O", "O", "O", "O", "O", "O", "O", "O", "O", "O", "O", "O", "Al", "Al", "Al", "Al", "Al", "Al", "Al", "Al", "Al", "Al", "Al", "Al", "Ga", "Ga", "Ga", "Ga", "Ga", "Ga", "Ga", "Ga", "Ga", "Ga", "Ga", "Ga", "O", "O", "O", "O", "O", "O", "O", "O", "O", "O", "O", "O", "O", "O", "O", "O", "O", "O", "O", "O", "O", "O", "O", "O", "O", "O", "O", "O", "O", "O", "O", "O", "O", "O", "O", "O", "In", "In", "In", "Al", "Al", "Al", "In", "In", "In", "Al", "Al", "Al", "Al", "Al", "Al", "Ga", "Ga", "Ga", "Al", "Al", "Al", "Ga", "Ga", "Ga"], "cell": [[14.651088, 0.0, 0.0], [0.0, 3.005, 0.0], [5.822907, 0.0, 28.096935]], "positions": [[3.242951, 0.0, 0.935064], [6.721722, 0.0, 5.54201], [10.142593, -0.0, 10.11545], [10.815767, 1.5025, 0.975846], [14.047267, 1.5025, 5.54201], [2.834056, 1.5025, 10.079618], [13.073206, 0.0, 0.821203], [1.746233, 0.0, 5.530662], [5.166558, -0.0, 10.126529], [5.549061, 1.5025, 0.915208], [9.071777, 1.5025, 5.530662], [12.47785, 1.5025, 10.096507], [8.006664, -0.0, 1.222418], [11.645429, 0.0, 5.739941], [15.073771, -0.0, 10.350308], [0.914269, 1.5025, 1.189945], [4.319886, 1.5025, 5.739941], [7.730322, 1.5025, 10.302617], [9.844691, 0.0, 3.362929], [13.273033, 0.0, 7.973296], [16.911798, 0.0, 12.490819], [2.537052, 1.5025, 3.41062], [5.947489, 1.5025, 7.973296], [9.353105, 1.5025, 12.523292], [5.100817, 0.0, 3.586708], [8.521141, 0.0, 8.182575], [11.845256, -0.0, 12.892034], [12.440612, 1.5025, 3.61673], [15.846685, 1.5025, 8.182575], [4.718313, 1.5025, 12.798028], [14.775869, 0.0, 3.597787], [3.545652, 0.0, 8.171227], [7.024423, -0.0, 12.778173], [7.433319, 1.5025, 3.633619], [10.871196, 1.5025, 8.171227], [14.102695, 1.5025, 12.737391], [4.901047, -0.0, -0.025379], [8.402525, 0.0, 4.584743], [11.812515, -0.0, 9.152025], [12.448384, 1.5025, -0.147867], [1.076981, 1.5025, 4.584743], [4.508081, 1.5025, 9.144546], [13.105948, 0.0, 4.561212], [16.515937, 0.0, 9.128494], [5.366327, 0.0, 13.738616], [5.759293, 1.5025, 4.56869], [9.190393, 1.5025, 9.128494], [12.470078, 1.5025, 13.861104], [14.662596, 0.0, 1.717603], [3.415168, 0.0, 6.302235], [6.852127, -0.0, 10.913652], [7.144623, 1.5025, 1.795516], [10.740712, 1.5025, 6.302235], [14.133037, 1.5025, 10.874552], [3.415247, 0.0, 2.799585], [6.852206, 0.0, 7.411002], [10.255867, -0.0, 11.995634], [10.785425, 1.5025, 2.838685], [14.17775, 1.5025, 7.411002], [3.122751, 1.5025, 11.917721], [13.385681, -0.0, 14.905949], [16.739238, 0.0, 19.666633], [5.484621, 0.0, 24.452063], [6.296446, 1.5025, 14.703528], [9.854421, 1.5025, 19.487646], [13.216007, 1.5025, 24.336559], [8.689575, -0.0, 14.719352], [12.162398, 0.0, 19.397841], [15.553558, 0.0, 24.181531], [15.99275, 1.5025, 15.010053], [4.602748, 1.5025, 19.832113], [8.00823, 1.5025, 24.63148], [3.945022, 0.0, 15.014242], [7.121096, 0.0, 19.859822], [10.489883, 0.0, 24.588869], [11.027244, 1.5025, 15.024612], [14.436116, 1.5025, 19.816921], [17.835285, 1.5025, 24.607222], [5.600398, -0.0, 17.221303], [8.969185, 0.0, 21.95035], [12.145259, -0.0, 26.79593], [12.906085, 1.5025, 17.20295], [16.305253, 1.5025, 21.99325], [19.714125, 1.5025, 26.78556], [15.187812, -0.0, 17.628641], [18.578971, 0.0, 22.41233], [7.400706, 0.0, 27.09082], [8.082052, 1.5025, 17.178692], [11.487533, 1.5025, 21.978059], [14.748619, 1.5025, 26.800119], [10.605661, -0.0, 17.358108], [14.002131, 0.0, 22.143539], [17.355688, 0.0, 26.904223], [17.525362, 1.5025, 17.473613], [6.235861, 1.5025, 22.322526], [9.793835, 1.5025, 27.106644], [15.25732, 0.0, 13.784346], [3.95859, 0.0, 18.566798], [7.372053, 0.0, 23.360037], [8.00948, 1.5025, 13.786934], [11.535738, 1.5025, 18.424429], [14.92211, 1.5025, 23.224475], [8.718228, -0.0, 18.450134], [12.131691, 0.0, 23.243373], [15.484049, -0.0, 28.025825], [15.819259, 1.5025, 18.585697], [19.205631, 1.5025, 23.385742], [2.257894, 1.5025, -0.073697], [10.268991, -0.0, 15.574632], [13.682308, 0.0, 20.341737], [17.069277, 0.0, 25.100441], [17.6924, 1.5025, 15.616483], [6.270938, 1.5025, 20.489227], [9.693774, 1.5025, 25.269887], [13.672092, -0.0, 16.709731], [17.059062, 0.0, 21.468435], [5.82129, 0.0, 26.23554], [6.396508, 1.5025, 16.540285], [9.819344, 1.5025, 21.320945], [13.048969, 1.5025, 26.193689]]}}, "run_times": ["r²SCAN relaxation of a strained layer in the DFT code, 2 runs (20 atoms): 23 to 28 s each on 16 vCPUs (AMD EPYC, Intel Xeon).", "r²SCAN bands and permittivity of a strained layer in the DFT code, 2 runs (20 atoms): 62 to 77 s each on 16 vCPUs (AMD EPYC, Intel Xeon).", "r²SCAN, HSE06, dielectric-dependent hybrid and spin–orbit levels of a strained layer in the DFT code, 2 runs (20 atoms): 38 to 54 s each on 16 vCPUs (AMD EPYC, Intel Xeon).", "r²SCAN relaxation of the superlattice (120 atoms): 36 s on 16 vCPUs (AMD EPYC)."]}